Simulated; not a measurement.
{"formula": "MnFe2O4", "space_group": "Fd-3m", "property": "the elastic constants, and the bulk, shear and Young's moduli, in a hybrid", "method": {"name": "small strains in a hybrid, starting from the crystal as relaxed in r²SCAN0", "program": "dft", "run_in": "r²SCAN0", "as_run": ["The DFT code strained the relaxed crystal in r²SCAN0. Its stresses aren't corrected for its coarse k-mesh, since r²SCAN may not hold this insulator's state."], "in_general": "The crystal is strained slightly along each independent direction, in the hybrid that relaxed it and its own magnetic order. Each cell's atoms are relaxed on a coarse k-mesh, and r²SCAN's change of stress on a fine one corrects for that, except in a magnetic or correlated insulator, or where a strain nearly closes r²SCAN's gap. The moduli are Hill's means at 0 K. The DFT code relaxes the crystal and each strained cell's atoms, and gives the stresses. Our own scripts combine them and fit the constants.", "caveats": ["It is calculated as a normal spinel, with all the Mn on the tetrahedral sites. Real samples are partly inverted."]}, "caution": "Some of these results are doubtful; see the notes after them.", "values": {"bulk_modulus_in_GPa": 188, "shear_modulus_in_GPa": 71, "Young's_modulus_in_GPa": 189}, "structure": {"origin_choice": 2, "cell": {"a": 8.482}, "sites": [["Mn", "8a", 0.125, 0.125, 0.125], ["Fe", "16d", 0.5, 0.5, 0.5], ["O", "32e", 0.2621, 0.2621, 0.2621]], "relaxed_in": "r²SCAN0", "starting_structure": "a measured one from the Crystallography Open Database"}, "notes_on_the_results": {"notes": ["The DFT code strained the relaxed crystal in r²SCAN0. Its stresses aren't corrected for its coarse k-mesh, since r²SCAN may not hold this insulator's state.", "Elastic constants in GPa (atoms relaxed under strains of about 1%): C₁₁ = 249, C₁₂ = 157, C₄₄ = 95.0.", "A polycrystal, by Hill's mean: bulk modulus 188 GPa, shear modulus 70.9 GPa, Young's modulus 189 GPa, Poisson's ratio 0.33."]}, "run_times": {"this_calculation": ["r²SCAN0 relaxation in a fixed cell for the elastic constants, 3 runs (14 atoms, 4×4×4 k-mesh, spin-polarised): from 48 s (1 step) to 12 min (6 steps) on 16 vCPUs, summing to 20 min."]}}